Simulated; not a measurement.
{"formula": "C12H14CoN4O6", "space_group": "P-1", "property": "magnetic ordering temperature, exchange couplings and magnons", "method": {"name": "r²SCAN+rVV10 fit to collinear orders' energies, with a classical Monte Carlo", "program": "The DFT code and UppASD 6.0.2", "known_error": "On insulators in our tests, it came within a quarter of the measured ordering temperature for 8 of 17, and was mostly too high."}, "notes": ["These values belong to the calculated collinear order, which may well not be the real one, and another order would have others.", "The couplings are from the energies of collinear orders, with the relaxed crystal held. 14 runs were made, in cells of up to 74 atoms. The k-meshes have 16 to 20 points.", "The model leaves out anisotropy, which can hold a collinear order against a small gain.", "The Curie–Weiss temperature is much rougher than an ordering temperature, and can have the wrong sign where couplings compete.", "A coupling's neighbours are the number of such pairs that an atom of its first site has, on average.", "With the same couplings, quantum spins S would have mean-field and Curie–Weiss temperatures (S + 1)/S times as large as these classical ones.", "The remaining notes are on the crystal's structure and ground state.", "Without a U, the gap in r²SCAN+rVV10 of a compound with moments on an open d shell can be several times too narrow.", "r²SCAN+rVV10 can choose the wrong magnetic order, or give one to a crystal that really has none."], "caution": "Some of these results are doubtful; see the notes after them.", "values": {"curie_temperature_K": null, "mean_field_temperature_K": null, "curie_weiss_temperature_K": -0.74, "model_keeps_the_order": false, "magnon_bandwidth_meV": null, "mean_spins_with_what_they_induce_μB": {"Co": 3.0}, "chief_couplings": [{"pair": "Co–Co", "distance_Å": 4.99, "neighbours": 2, "J_meV": -0.16}, {"pair": "Co–Co", "distance_Å": 6.27, "neighbours": 2, "J_meV": 0.02}, {"pair": "Co–Co", "distance_Å": 6.36, "neighbours": 2, "J_meV": 0.04}, {"pair": "Co–Co", "distance_Å": 12.12, "neighbours": 2, "J_meV": 0.0}]}, "structure": {"cell": {"a": 4.995, "b": 6.274, "c": 12.12, "alpha": 104.42, "beta": 90.32, "gamma": 112.39}, "sites": [["Co", "1a", 0, 0, 0], ["C", "2i", 0.007, 0.1114, 0.7834], ["C", "2i", 0.0474, 0.1109, 0.6702], ["C", "2i", 0.1484, 0.7519, 0.1442], ["C", "2i", 0.2216, 0.8437, 0.7691], ["C", "2i", 0.2596, 0.8428, 0.6548], ["C", "2i", 0.3939, 0.6882, 0.5837], ["O", "2i", 0.1708, 0.7733, 0.0422], ["O", "2i", 0.2485, 0.6339, 0.1874], ["O", "2i", 0.3916, 0.2907, 0.0712], ["N", "2i", 0.0973, 0.9775, 0.8326], ["N", "2i", 0.1728, 0.978, 0.6058], ["H", "2i", 0.03, 0.7835, 0.3699], ["H", "2i", 0.2971, 0.7384, 0.8098], ["H", "2i", 0.2246, 0.5258, 0.5285], ["H", "2i", 0.3659, 0.4415, 0.1072], ["H", "2i", 0.5354, 0.7824, 0.5279], ["H", "2i", 0.4838, 0.3683, 0.3629], ["H", "2i", 0.5587, 0.3134, 0.0267]], "relaxed_in": "r²SCAN+rVV10", "starting_structure": "a measured one from the Crystallography Open Database"}, "ground_state": {"method": "r²SCAN+rVV10", "program": "dft", "energy_above_hull_meV_per_atom": 177, "magnetic_order": "ferromagnetic", "kind_of_order_is_decided_in_this_method": false}, "notes_on_the_results": {"notes": ["They are fitted to E = −Σ J e·e over pairs of unit vectors, so a positive J favours parallel spins. There are 4 couplings, out to 12.1 Å, which take in those of longer bonds. The fit has no separate term for one bond within that reach, at 9.39 Å, so its coupling is either missing or taken in by others. The fit misses the energies by 0.00 meV per spin, where those energies span 0.42 meV per spin. One of the orders lies 0.28 meV per spin below the calculated order.", "All of one atom's couplings add up to: Co −0.19 meV.", "Cooled in UppASD, the model ends in another collinear order, 0.28 meV per spin below this order. In that state the Co–Co pairs at 4.99 Å that are parallel in this order have a mean cosine of −1.00, and the Co–Co pairs at 6.27 Å that are parallel in this order have a mean cosine of −1.00.", "In a classical Monte Carlo (UppASD) the cooled state orders at 0.53 K, against 1.4 K in mean field. Since that state isn't the collinear order that was calculated, neither of its temperatures is given as a value. In one direction its order has next to no stiffness, since its layers or chains are hardly coupled or since couplings cancel, and a lone layer or chain of such spins never quite orders. So the Monte Carlo's figure is only an estimate: the temperature at which the order spreads across the finite sample that was simulated, or across one of its layers. Whether and where the real crystal orders would depend on its anisotropy and on quantum fluctuations, which are left out.", "The remaining notes are on the crystal's structure and ground state.", "Its volume ends 8% smaller than in the measured structure from which it began. The calculation leaves out thermal and zero-point expansion.", "The magnetic order is undecided, since the lowest states are too close to rank with confidence.", "With one of its ions in another spin state, the crystal lies about as low, and the real one may be in that state."]}, "run_times": {"this_property": ["r²SCAN+rVV10 single point, 14 runs (74 atoms, spin-polarised): from 20 s (18 k-points) to 37 s (16 k-points) on 16 vCPUs (AMD EPYC), summing to 6.3 min.", "UppASD, classical Heisenberg Monte Carlo temperature scan with the model's ground state (1 spin and 4 couplings per cell, supercells of some thousands of spins): 38 s on 16 vCPUs (AMD EPYC).", "Together these used 1.9 vCPU-hours."]}}